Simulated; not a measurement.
{"formula": "Cs5NpO5", "space_group": "C2/m", "property": "band gap", "method": {"name": "HSE06, without phonons or spin–orbit coupling", "program": "dft", "known_error": "In our tests HSE06 left no gap in two magnets that are measured to have one of about 1 eV or more."}, "notes": ["The calculation keeps the crystal's symmetry, so it could miss a gap that needs orbitals or charges to order, or atoms to pair.", "The remaining notes are on the crystal's structure and ground state.", "A partly filled 5f shell has several states in r²SCAN, and a calculation can end in one that is up to 0.1 eV per atom above the lowest, with another gap and another ranking of the magnetic orders.", "The ground state's moments on neptunium are the spins alone, without the orbital moments that spin–orbit coupling brings. The real moments on neptunium, and their order, may be quite different, or they may vanish.", "r²SCAN+rVV10 can give a metal moments that are too large, or that the real one lacks, and can choose the wrong order."], "caution": "The crystal's structure or ground state is in some doubt; see the notes after the results.", "structure": {"cell": {"a": 15.037, "b": 4.469, "c": 10.031, "beta": 100.93}, "sites": [["Cs", "2a", 0, 0, 0], ["Cs", "4i", 0.3443, 0, 0.6479], ["Cs", "4i", 0.3626, 0, 0.2498], ["Np", "2c", 0, 0, 0.5], ["O", "2d", 0, 0.5, 0.5], ["O", "4i", -0.0058, 0, 0.7007], ["O", "4i", 0.1358, 0, 0.5478]], "relaxed_in": "r²SCAN+rVV10", "starting_structure": "a guess, made by putting other elements into another crystal's structure, and relaxing or resizing it with learned potentials"}, "values": {"band_gap_eV": 0.0}, "ground_state": {"method": "r²SCAN+rVV10", "program": "dft", "energy_above_hull_meV_per_atom": 8, "band_gap_eV": 0.0, "band_gap_with_spin_orbit_eV": 0.0, "magnetic_order": "antiferromagnetic"}, "notes_on_the_results": {"notes": ["The bands touch, cross or nearly do, so any gap is under 0.05 eV.", "The band edges aren't followed once the gap has closed, so how far the bands overlap or have crossed is unknown.", "The remaining notes are on the crystal's structure and ground state.", "r²SCAN puts the filled 5f levels of neptunium too high and the empty ones too low, which can close a gap. Such salts are usually insulators, so the real crystal may well have a gap."]}, "run_times": {"this_property": ["HSE06 single point with band energies, 4 runs (22 atoms, 18 k-points, bands at 10 k-points, spin-polarised): 10 to 18 min each on 32 vCPUs (Intel Xeon), summing to 58 min.", "PBEsol+U single point, 7 runs (22 atoms, 6 k-points, spin-polarised): 30 to 73 s each on 4 vCPUs (Intel Xeon), summing to 4.8 min.", "PBEsol+U single point, 7 runs (22 atoms, 6 k-points, spin-polarised): 21 to 32 s each on 16 vCPUs, summing to 3.2 min.", "PBEsol+U search for the lowest filling of the orbitals (22 atoms, 6 k-points, spin-polarised, light settings): 2.1 min on 4 vCPUs (Intel Xeon).", "Together these used 32 vCPU-hours."]}}